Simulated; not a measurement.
{"material": "amorphous B₀.₇Mg₀.₃O₁.₃₅ on GaN", "family": "amorphous insulators on GaN and silicon carbide", "design": {"channel": "GaN", "host": "B", "guest": "Mg", "share": 0.3, "nitrogen": 0}, "what": "one cell of amorphous B₀.₇Mg₀.₃O₁.₃₅", "formula": "Mg17B40O77", "method": "Quenched from the melt with the learned potential PET-MAD, which also gave the vibrations, and relaxed with its cell in r²SCAN (our DFT code). The gap with vibrations is from one snapshot, so its difference from the gap at rest is noisy. A gap is at Γ. It passes over one filled level for every 20 anions, and up to as many empty ones that are spread over fewer than ten atoms. The optical permittivity is from r²SCAN in VASP.", "check_against_measurements": {"summary": "Barriers for holes were compared with 18 photoemission values from three groups, mostly of simple oxides on GaN. A change of insulator within one group's values was 0.63 eV off, against 1.03 eV for predicting no change, but among the metal oxides alone it was hardly better than predicting no change. Barriers for electrons failed the same check (1.6 eV off, no better than no change), and oxynitrides, the interface's own dipole and the other properties are unchecked.", "properties": {"barrier for holes": {"bar": "missed, with an error in a change of 0.63 eV, where 0.5 was allowed and predicting no change gives 1.03", "least_change_taken_as_resolved": "0.65 eV"}}, "failed": {"barrier for electrons": "an error in a change of 1.63 eV, against a bar of 0.50 and 1.60 for predicting no change"}}, "known_limit": "Against 12 measured cases on GaN and SiC, ten of this method's conduction edges were within about 0.8 eV, as often high as low. MgO's was about 3 eV too low, and that of an oxide of Al and Ti 1.5 eV too high. So a change in the barrier for electrons between insulators was no better than predicting none.", "caveats": ["By our own rule, a cell is partly crystallised if its cations' strongest Bragg peak is over half a perfect crystal's. Glassy ones have 0.15 to 0.4 of it, and some lie between.", "The hybrid's gaps of these glasses can miss those of real films by about 2 eV either way. Silica's is 9.9 eV against a measured 8.9 (Afanas'ev and Stesmans, 2000), and MgO's barriers on GaN are 2.3 eV for holes and 0.1 for electrons, against a measured 1.2 and 2.8 (Supardan and colleagues, 2019)."], "quench_ps": 14.1, "partly_crystallised": false, "density_g_cm3": 1.962, "optical_permittivity_zz": 2.095, "gap_ev": {"r2scan": 5.104, "hse06": 6.11, "dielectric_dependent_pbe0": 9.027, "dielectric_dependent_pbe0_with_vibrations": 8.627}, "cations": {"B": {"anions_around": 3.05, "median_bond_angstrom": 1.381}, "Mg": {"anions_around": 4.941, "median_bond_angstrom": 2.024}}, "largest_force_left_ev_angstrom": 0.041, "structure_from_learned_potential": {"lattice_angstrom": [[12.234, 0.0, 0.0], [0.0, 12.234, 0.0], [0.0, 0.0, 12.234]], "sites_fractional": [["O", 0.8964, 0.1735, 0.4308], ["B", 0.847, 0.5461, 0.8609], ["O", 0.1074, 0.9075, 0.8953], ["O", 0.5498, 0.8915, 0.7552], ["B", 0.4305, 0.414, 0.6569], ["O", 0.674, 0.0859, 0.794], ["B", 0.4537, 0.5747, 0.7879], ["B", 0.0863, 0.3026, 0.7092], ["Mg", 0.0983, 0.6938, 0.1013], ["O", 0.2963, 0.9152, 0.4189], ["Mg", 0.9288, 0.7884, 0.8459], ["O", 0.7899, 0.7135, 0.0443], ["O", 0.2711, 0.092, 0.2355], ["O", 0.4834, 0.9779, 0.15], ["Mg", 0.5727, 0.1305, 0.6609], ["O", 0.9629, 0.8479, 0.5486], ["B", 0.3156, 0.3779, 0.3191], ["Mg", 0.2749, 0.743, 0.7137], ["Mg", 0.6528, 0.95, 0.8716], ["O", 0.3534, 0.8362, 0.6001], ["B", 0.3405, 0.1568, 0.5915], ["O", 0.1258, 0.7791, 0.6286], ["B", 0.8974, 0.6091, 0.2428], ["O", 0.2262, 0.1354, 0.5917], ["Mg", 0.2488, 0.7479, 0.323], ["O", 0.7292, 0.7244, 0.461], ["O", 0.5636, 0.9802, 0.579], ["O", 0.9713, 0.7893, 0.0172], ["B", 0.1143, 0.4551, 0.0435], ["O", 0.1197, 0.969, 0.5974], ["O", 0.7363, 0.5225, 0.868], ["O", 0.1474, 0.705, 0.8613], ["B", 0.7656, 0.121, 0.7416], ["O", 0.9414, 0.6842, 0.1676], ["O", 0.6913, 0.251, 0.1174], ["B", 0.7986, 0.2941, 0.1069], ["O", 0.8178, 0.6415, 0.316], ["B", 0.348, 0.3328, 0.4781], ["B", 0.5553, 0.9641, 0.4638], ["O", 0.8595, 0.3039, 0.1972], ["B", 0.74, 0.7499, 0.9462], ["Mg", 0.4447, 0.8205, 0.8631], ["O", 0.4107, 0.7437, 0.3385], ["B", 0.0536, 0.87, 0.6197], ["B", 0.8948, 0.7328, 0.0742], ["B", 0.1655, 0.7036, 0.5487], ["O", 0.5326, 0.9198, 0.9678], ["O", 0.6479, 0.6926, 0.912], ["O", 0.869, 0.107, 0.788], ["O", 0.9177, 0.4602, 0.89], ["O", 0.6134, 0.8752, 0.4244], ["B", 0.8096, 0.7301, 0.3846], ["O", 0.1381, 0.202, 0.2025], ["O", 0.7159, 0.0298, 0.0429], ["O", 0.005, 0.8887, 0.7354], ["B", 0.6551, 0.7986, 0.4961], ["O", 0.9452, 0.9896, 0.4161], ["B", 0.1431, 0.0672, 0.561], ["Mg", 0.4948, 0.1926, 0.3945], ["B", 0.6334, 0.2811, 0.2129], ["B", 0.9722, 0.0908, 0.4446], ["B", 0.195, 0.8159, 0.9039], ["O", 0.8871, 0.6418, 0.8324], ["B", 0.9737, 0.1357, 0.7652], ["O", 0.144, 0.3161, 0.8058], ["O", 0.007, 0.3978, 0.0478], ["O", 0.5676, 0.1994, 0.2501], ["O", 0.3938, 0.4887, 0.7333], ["O", 0.3005, 0.4836, 0.2756], ["O", 0.2009, 0.636, 0.2095], ["O", 0.2472, 0.3531, 0.417], ["O", 0.5525, 0.6012, 0.3009], ["B", 0.2175, 0.527, 0.2147], ["B", 0.1379, 0.5992, 0.8927], ["O", 0.1144, 0.362, 0.6208], ["O", 0.7746, 0.8411, 0.8943], ["Mg", 0.1234, 0.2842, 0.4814], ["O", 0.3495, 0.3967, 0.5791], ["B", 0.9174, 0.3954, 0.9799], ["O", 0.5956, 0.2403, 0.5169], ["O", 0.5516, 0.5427, 0.8308], ["O", 0.3688, 0.2175, 0.4953], ["O", 0.924, 0.5049, 0.2414], ["O", 0.0013, 0.2281, 0.7066], ["O", 0.1611, 0.5111, 0.821], ["O", 0.1871, 0.3945, 0.9752], ["O", 0.0565, 0.0683, 0.8014], ["O", 0.2852, 0.8419, 0.8455], ["B", 0.1643, 0.4046, 0.8686], ["O", 0.4979, 0.0296, 0.3976], ["Mg", 0.3795, 0.9607, 0.2829], ["O", 0.1988, 0.8065, 0.0302], ["B", 0.9319, 0.8826, 0.4504], ["B", 0.1565, 0.0847, 0.1994], ["O", 0.2748, 0.8564, 0.2032], ["O", 0.4216, 0.3681, 0.3863], ["O", 0.1552, 0.7157, 0.442], ["O", 0.147, 0.4555, 0.1582], ["B", 0.0599, 0.9572, 0.8061], ["O", 0.8321, 0.3493, 0.4301], ["O", 0.6472, 0.3804, 0.2593], ["O", 0.919, 0.0263, 0.0171], ["O", 0.3181, 0.2875, 0.2421], ["O", 0.0167, 0.318, 0.3688], ["Mg", 0.5514, 0.4577, 0.3604], ["B", 0.4815, 0.6727, 0.3189], ["B", 0.2498, 0.2059, 0.2286], ["O", 0.8793, 0.8164, 0.3758], ["B", 0.2889, 0.8335, 0.0983], ["O", 0.8298, 0.329, 0.0048], ["B", 0.5811, 0.349, 0.5527], ["B", 0.6462, 0.5875, 0.8697], ["B", 0.3222, 0.8764, 0.5113], ["O", 0.4122, 0.1325, 0.6655], ["O", 0.4088, 0.6734, 0.7926], ["O", 0.527, 0.361, 0.6545], ["Mg", 0.2249, 0.4835, 0.6552], ["B", 0.5741, 0.8865, 0.6501], ["O", 0.7507, 0.1619, 0.6411], ["O", 0.2277, 0.6267, 0.6037], ["B", 0.8181, 0.0284, 0.0288], ["O", 0.1072, 0.5708, 0.9982], ["Mg", 0.7564, 0.2352, 0.5094], ["Mg", 0.7965, 0.4251, 0.2967], ["Mg", 0.5991, 0.0895, 0.135], ["O", 0.617, 0.4343, 0.4984], ["B", 0.4723, 0.914, 0.0592], ["Mg", 0.0458, 0.9349, 0.042], ["O", 0.0735, 0.1234, 0.4845], ["Mg", 0.0134, 0.3632, 0.2104], ["B", 0.919, 0.2863, 0.4056], ["O", 0.3893, 0.8346, 0.0471], ["O", 0.0983, 0.0038, 0.1692], ["O", 0.6219, 0.7959, 0.6022]]}, "structure_after_r2scan": {"lattice_angstrom": [[12.168, -0.121, -0.072], [-0.121, 11.861, -0.075], [-0.072, -0.075, 12.185]], "sites_fractional": [["O", 0.8698, 0.1883, 0.4601], ["B", 0.8453, 0.5349, 0.8578], ["O", 0.1136, 0.9234, 0.8964], ["O", 0.5498, 0.8914, 0.7471], ["B", 0.4139, 0.3942, 0.6643], ["O", 0.6702, 0.0933, 0.7736], ["B", 0.4503, 0.568, 0.7835], ["B", 0.0825, 0.3091, 0.6948], ["Mg", 0.095, 0.7007, 0.0962], ["O", 0.2994, 0.9361, 0.4149], ["Mg", 0.943, 0.7812, 0.8443], ["O", 0.7893, 0.7152, 0.0402], ["O", 0.2855, 0.1007, 0.2245], ["O", 0.4934, 0.9864, 0.1415], ["Mg", 0.5424, 0.0889, 0.6709], ["O", 0.9632, 0.8525, 0.5475], ["B", 0.324, 0.3875, 0.3162], ["Mg", 0.2797, 0.7427, 0.7], ["Mg", 0.6649, 0.9568, 0.8628], ["O", 0.356, 0.8362, 0.5873], ["B", 0.3306, 0.1415, 0.5655], ["O", 0.121, 0.7702, 0.6274], ["B", 0.9088, 0.6086, 0.2394], ["O", 0.214, 0.143, 0.5497], ["Mg", 0.2463, 0.7543, 0.3156], ["O", 0.7447, 0.6922, 0.4767], ["O", 0.5717, 0.9556, 0.568], ["O", 0.9702, 0.8014, 0.0192], ["B", 0.1155, 0.45, 0.0375], ["O", 0.1304, 0.9646, 0.598], ["O", 0.7339, 0.5091, 0.8632], ["O", 0.1183, 0.7152, 0.8638], ["B", 0.7611, 0.161, 0.7518], ["O", 0.9399, 0.6949, 0.1692], ["O", 0.6805, 0.2689, 0.1256], ["B", 0.7924, 0.3005, 0.111], ["O", 0.8207, 0.6233, 0.3132], ["B", 0.3498, 0.327, 0.4693], ["B", 0.5715, 0.9338, 0.4543], ["O", 0.8563, 0.31, 0.2004], ["B", 0.7442, 0.7494, 0.9378], ["Mg", 0.4434, 0.8213, 0.86], ["O", 0.4102, 0.7577, 0.3331], ["B", 0.0554, 0.8683, 0.6204], ["B", 0.8928, 0.7415, 0.0743], ["B", 0.1637, 0.7037, 0.5399], ["O", 0.5419, 0.9249, 0.9585], ["O", 0.6519, 0.6884, 0.9006], ["O", 0.8629, 0.1121, 0.7877], ["O", 0.9183, 0.4495, 0.8875], ["O", 0.6272, 0.8383, 0.424], ["B", 0.8135, 0.7093, 0.3904], ["O", 0.151, 0.2135, 0.203], ["O", 0.7219, 0.0529, 0.0297], ["O", 0.0099, 0.8911, 0.7353], ["B", 0.6637, 0.7643, 0.5031], ["O", 0.8883, 0.9934, 0.4313], ["B", 0.1292, 0.0632, 0.5509], ["Mg", 0.5204, 0.1648, 0.4125], ["B", 0.6368, 0.292, 0.232], ["B", 0.9327, 0.093, 0.4633], ["B", 0.1896, 0.8201, 0.8996], ["O", 0.8853, 0.6347, 0.8307], ["B", 0.967, 0.1453, 0.7648], ["O", 0.1572, 0.3235, 0.7824], ["O", 0.0097, 0.3843, 0.0444], ["O", 0.5804, 0.2007, 0.2696], ["O", 0.382, 0.4794, 0.7347], ["O", 0.2985, 0.4972, 0.2815], ["O", 0.1948, 0.6415, 0.2037], ["O", 0.2499, 0.3407, 0.4042], ["O", 0.548, 0.6104, 0.3761], ["B", 0.2175, 0.5309, 0.2111], ["B", 0.1216, 0.6036, 0.8898], ["O", 0.103, 0.3653, 0.602], ["O", 0.7817, 0.8427, 0.8871], ["Mg", 0.1238, 0.2721, 0.4703], ["O", 0.3402, 0.3832, 0.5777], ["B", 0.9173, 0.3849, 0.9783], ["O", 0.5964, 0.2001, 0.5544], ["O", 0.5489, 0.5328, 0.8231], ["O", 0.3809, 0.2089, 0.4834], ["O", 0.9495, 0.5077, 0.2372], ["O", 0.993, 0.2389, 0.7045], ["O", 0.1521, 0.5202, 0.8143], ["O", 0.1865, 0.3938, 0.9626], ["O", 0.0535, 0.0804, 0.7991], ["O", 0.2804, 0.8345, 0.8369], ["B", 0.1653, 0.4097, 0.8563], ["O", 0.5211, 0.0018, 0.3842], ["Mg", 0.3926, 0.9588, 0.2755], ["O", 0.2015, 0.8087, 0.0238], ["B", 0.9135, 0.8827, 0.4559], ["B", 0.168, 0.0931, 0.1997], ["O", 0.2828, 0.8613, 0.1944], ["O", 0.4235, 0.3823, 0.3922], ["O", 0.1522, 0.7273, 0.4349], ["O", 0.1567, 0.4501, 0.1499], ["B", 0.0621, 0.9674, 0.8056], ["O", 0.8441, 0.3785, 0.442], ["O", 0.6552, 0.3923, 0.283], ["O", 0.9275, 0.053, 0.0186], ["O", 0.3368, 0.3033, 0.2291], ["O", 0.0079, 0.2998, 0.3658], ["Mg", 0.5668, 0.4548, 0.4015], ["B", 0.4784, 0.6829, 0.3538], ["B", 0.2665, 0.2181, 0.2203], ["O", 0.8747, 0.8045, 0.379], ["B", 0.2939, 0.8382, 0.0888], ["O", 0.8247, 0.3228, 0.006], ["B", 0.5722, 0.3079, 0.5897], ["B", 0.6464, 0.5787, 0.8618], ["B", 0.3242, 0.8886, 0.5044], ["O", 0.3846, 0.0911, 0.6419], ["O", 0.411, 0.6716, 0.7837], ["O", 0.5007, 0.3262, 0.6759], ["Mg", 0.219, 0.4804, 0.6444], ["B", 0.5772, 0.8662, 0.6445], ["O", 0.7612, 0.2574, 0.6996], ["O", 0.2312, 0.6245, 0.5868], ["B", 0.8256, 0.0537, 0.022], ["O", 0.0987, 0.5695, 0.9956], ["Mg", 0.7589, 0.2979, 0.5525], ["Mg", 0.8112, 0.4397, 0.3006], ["Mg", 0.6076, 0.1049, 0.1343], ["O", 0.6217, 0.3944, 0.5372], ["B", 0.481, 0.9214, 0.0494], ["Mg", 0.0469, 0.9516, 0.0419], ["O", 0.0407, 0.1115, 0.4949], ["Mg", 0.0213, 0.3506, 0.2091], ["B", 0.9121, 0.2936, 0.4184], ["O", 0.3934, 0.8415, 0.0349], ["O", 0.103, 0.0099, 0.1758], ["O", 0.622, 0.7673, 0.6069]]}, "run_times": ["r²SCAN and HSE06 on the channel's crystal in our DFT code (4 atoms): 11 s on 16 vCPUs (Intel Xeon).", "melt, quench and vibrations of the glass with PET-MAD, 6 runs (134 atoms): 1,588 to 3,494 s each on 4 vCPUs (AMD EPYC, Intel Xeon).", "r²SCAN relaxation of the glass in our DFT code, 6 runs (134 atoms): 339 to 1,558 s each on 16 vCPUs (AMD EPYC, Intel Xeon).", "levels of the glass in our DFT code, once with HSE06 and twice with dielectric-dependent PBE0, 6 runs (134 atoms): 281 to 859 s each on 16 vCPUs (AMD EPYC, Intel Xeon).", "melt and quench of the insulator on the channel with PET-MAD, 10 runs (318 atoms): 852 to 3,114 s each on 16 vCPUs (AMD EPYC, Intel Xeon).", "r²SCAN relaxation of the stack in our DFT code, 10 runs (408 atoms): 630 to 1,819 s each on 16 vCPUs (AMD EPYC, Intel Xeon)."]}